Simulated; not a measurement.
{"formula": "CaMg3Rh", "space_group": "P2_1/m", "property": "electric field gradients and quadrupole couplings", "method": {"name": "r²SCAN", "program": "dft", "known_error": "In our tests on 74 crystals, 83 quadrupole couplings of various elements lay typically 10% from the measured ones, and within 25% four times in five, though small ones can be far off."}, "notes": ["The gradients are for atoms at rest. Vzz is the tensor's principal value of largest size. A coupling is the size of eQVzz/h, for the isotope's tabulated quadrupole moment Q (Stone, IAEA, INDC(NDS)-0833, 2021). A site's number counts its element's sites in the structure's order."], "caution": "Some of these results are doubtful; see the notes after them.", "values": {"sites": {"Ca": {"Vzz_1e21_V_per_m2": 2.82, "asymmetry": 0.53, "isotope": "43Ca", "quadrupole_coupling_size_MHz": 2.78, "highest_NQR_line_MHz": 0.579}, "Mg1": {"Vzz_1e21_V_per_m2": -1.66, "asymmetry": 0.12, "Vzz_axis": "towards a neighbouring Rh", "isotope": "25Mg", "quadrupole_coupling_size_MHz": 7.99, "highest_NQR_line_MHz": 2.39}, "Mg2": {"Vzz_1e21_V_per_m2": 1.06, "asymmetry": 0.44, "Vzz_axis": "at 85° to its shortest bond (to Rh)", "isotope": "25Mg", "quadrupole_coupling_size_MHz": 5.12, "highest_NQR_line_MHz": 1.48}, "Rh": {"Vzz_1e21_V_per_m2": 5.25, "asymmetry": 0.97}}}, "structure": {"cell": {"a": 5.588, "b": 6.005, "c": 7.221, "beta": 109.93}, "sites": [["Ca", "2e", 0.0852, 0.25, 0.3961], ["Mg", "2e", 0.026, 0.25, 0.8717], ["Mg", "4f", 0.4865, 0.0001, 0.2121], ["Rh", "2e", 0.6429, 0.25, 0.5355]], "relaxed_in": "r²SCAN", "starting_structure": "a calculated one from the Alexandria database"}, "ground_state": {"method": "r²SCAN", "program": "dft", "energy_above_hull_meV_per_atom": 68, "magnetic_order": "none"}, "notes_on_the_results": {"notes": ["At Ca and Rh, a coarser mesh of k-points may change the gradient by up to a quarter, or by 0.04 × 10²¹ V/m² where it is small.", "Where the asymmetry is near 1, Vzz's sign and axis say little."]}, "run_times": {"this_property": ["r²SCAN single point with electric field gradients, 2 runs (10 atoms): 15 s (810 k-points) and 35 s (1,728 k-points) on 16 vCPUs (AMD EPYC)."]}}